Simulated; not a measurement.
{"property": "formation energy and charge levels of a defect in a 2D semiconductor or insulator", "host": "monolayer HfSe₂ (1T)", "formula": "HfSe2", "defect": "Ru on a site of Hf", "symbol": "Ru_Hf", "series": ["Atoms on a site of Hf, in monolayer HfSe₂, with what is put in changing", "Monolayers with Ru on the site of a cation, with the host changing"], "method": "Plane-wave PAW DFT in our DFT code, on a free-standing monolayer that repeats only in its plane, with no symmetry and no vibrations. r²SCAN+rVV10 made 53 rough relaxations in a cell of 36 sites at one k-point, from different sites, remade bonds, random moves and net spins, and from the lowest neutral shapes among 120 relaxations in a learned potential. The search had no starts from the learned potential PET-MAD. In 3,051 other cases its starts gave a neutral form over 0.1 eV (4% of a typical gap) below the other first starts' in 1.0%, and such a form of another defect in 2.4%. That test covered only neutral states. r²SCAN+rVV10 relaxed the lowest few at each charge in the main cell of 108 sites at Γ, and HSE06, which has no dispersion here, relaxed the lowest few of those, and each charge's shape at the next. r²SCAN+rVV10 also tried HSE06's lowest. rev-vdW-DF2 relaxed only r²SCAN+rVV10's lowest, or failing that HSE06's. Each of these three functionals has its own lattice, which is held. Forces were brought under 0.025 eV/Å. The charges from −2 to +2 were tried. The screened hybrid is a single point on HSE06's structure. It is r²SCAN with a share of exact exchange that follows the sheet's calculated screening, from 8% at short range to 100% at long range. Spin–orbit coupling is only in the values that name it, which are single points with any moment along the normal. Each listed charge's lowest state in the main cell was tested by our DFT code's search for lower electronic states. A charged cell is corrected to a lone defect by our own form of the dielectric-slab correction (after Komsa and others, Phys. Rev. X 4, 031044), with r²SCAN+rVV10's static polarisabilities and the far atoms' potentials.", "lab_check_and_known_error": "This kind missed its lab check for levels, sites and ionisation energies, and passed it for the type of doping. The levels were measured by tunnelling in Mo and W dichalcogenides on substrates, while these sheets are free, and are themselves uncertain by 0.1 to 0.35 eV. With spin–orbit shifts added, HSE06's one-electron levels missed 21 measured depths by 0.30 eV on average (14% of the gap, against a mark of 10%), mostly by being shallower, and ordered 87% of clearly different pairs rightly. Its charge transition levels missed 12 by 0.29 eV (15%), the screened hybrid's by 0.27 (14%), and both ordered only 55% rightly. HSE06 had the measured type of doping in 24 of 26 cases, and the site, shape or spin in 10 of 14, some of them measured on thicker crystals, and two hosts' ionisation energies missed by 3% on average. Before doubtful measurements were set aside those were 25 of 29, 10 of 15 and, for three hosts, 6%. No formation energy was checked against a measurement. In r²SCAN+rVV10, and mostly in Mo and W dichalcogenides, a cell about twice as large moved formation energies and levels by 0.02 eV on average (under 1% of the mean energy or gap), though a shallow carrier's can move by 0.2. In that functional VASP repeated 49 formation energies to 0.02 eV on average (0.7% of their mean size), and 99 levels to under 0.01 eV (0.3% of the gap). In 59 cases from across this kind, a search with three times the starts found an HSE06 state that was over 0.1 eV lower (4% of a typical gap) at 10 of 195 charges, by up to 0.85 eV, though at none in a Mo or W dichalcogenide.", "definitions": "A defect counts as named while its guests stay near their sites and no other atom leaves its own by most of a bond. Other defects of the same atoms, such as swaps, weren't searched in full. Charge transition levels are thermodynamic, between the lowest shapes and spins found at each charge, and include the weakly screened energy of charging a sheet in vacuum. Of the band gaps, only the screened hybrid's and G₀W₀'s have that energy too, so a level just beyond another method's edge (a negative depth) can be inside a free sheet's gap. The screened hybrid's depths can be a few tenths of an eV too large, as its gap is mostly wider than G₀W₀'s and lacks spin–orbit coupling. A substrate or a dielectric would narrow the gap, and make donors and acceptors shallower. A carrier spreads over the cell if its mean weight on the outer half of the atoms is over 60% of that on all. A charge that is only such a carrier isn't counted, and a method that doesn't hold a charge has no value for its levels. A defect that is positive at mid-gap acts as a donor, and one that is negative as an acceptor, while a neutral one may still be a deep trap. There two charges are given where a level lies within 0.1 eV, and a neutral defect's spread carrier counts as given up. The screening length is 2π times the in-plane polarisability. One-electron levels are Kohn–Sham eigenvalues above that method's valence band, aligned by the far atoms with no charge correction. They're among the ten bands on either side of the last filled one, less those that spread over the cell. Without spin or spin–orbit coupling each holds two electrons. HSE06's solid reservoirs have r²SCAN+rVV10's cells, which are scaled to its own minimum unless they hold layers, chains or molecules. In a limit that is rich in one of the host's elements, the monolayer sets the other's, and no further compound is considered. A method in which the monolayer is unstable against its elements has no such limits. Heights count from the bent sheet, and nearest atoms are in Å from the defect's middle, with z along the normal. Moments are Hirshfeld's. A small v is a vacancy.", "notes": ["HSE06 suits metals poorly, so its formation energies that rest on metallic Ru are less sure, though the levels don't rest on that. In HSE06, r²SCAN+rVV10 and rev-vdW-DF2 that metal has a cohesion of about 5.3, 6.7 and 7.2 eV an atom.", "Ru_Hf(0) ended with other moments in rev-vdW-DF2 than it started with.", "Ru_Hf(-1) ended with other moments in rev-vdW-DF2 than it started with.", "At the charge +2, HSE06 didn't hold a further hole at the defect.", "At the charge +1, HSE06 didn't hold a further hole at the defect."], "host_values": {"lattice_constants_Å": {"HSE06": [3.771], "r²SCAN+rVV10": [3.755], "rev-vdW-DF2": [3.75]}, "bonds_in_HSE06_Å": {"Hf–Se": [2.68]}, "band_gap_eV": {"HSE06": 1.36, "screened hybrid": 2.06, "r²SCAN+rVV10": 0.95, "rev-vdW-DF2": 0.57, "r²SCAN+rVV10 with spin–orbit coupling": 0.78, "G₀W₀ from r²SCAN, on HSE06's structure": 2.03}, "valence_band_from_the_vacuum_eV": {"HSE06": -6.14, "screened hybrid": -6.49, "r²SCAN+rVV10": -5.9, "rev-vdW-DF2": -5.69, "r²SCAN+rVV10 with spin–orbit coupling": -5.71}, "static_screening_length_in_r²SCAN+rVV10_Å": 133.8, "formation_energy_eV_per_formula_unit": {"HSE06": -4.65, "r²SCAN+rVV10": -4.4, "rev-vdW-DF2": -3.82}}, "formation_energy_when_neutral_eV": {"caution": "Some of these results are doubtful; see the notes after them.", "from hcp Ru and hcp Hf": {"HSE06": 4.36, "r²SCAN+rVV10": 4.63, "rev-vdW-DF2": 4.01}, "on the two limits": "They are lower bounds, since a guest's own compounds with the host's elements may form first, which can raise them by several eV.", "Hf-rich, with Ru from hcp Ru": {"HSE06": 4.36, "r²SCAN+rVV10": 4.63, "rev-vdW-DF2": 4.01}, "Se-rich, with Ru from hcp Ru": {"HSE06": -0.29, "r²SCAN+rVV10": 0.23, "rev-vdW-DF2": 0.19}, "notes_on_the_results": {"caution": ["In rev-vdW-DF2 a carrier spreads over the cell, unlike in HSE06."]}}, "charge_with_the_Fermi_level_at_mid_gap": {"HSE06": "-1", "screened hybrid": "-1", "r²SCAN+rVV10": "-1", "rev-vdW-DF2": "-1"}, "charges_stable_within_the_gap": {"HSE06": [0, -1, -2], "screened hybrid": [0, -1, -2]}, "charge_transition_levels": [{"transition": "(0/-1)", "caution": "Some of these results are doubtful; see the notes after them.", "from_the_vacuum_eV": {"HSE06": -5.8, "screened hybrid": -5.77, "r²SCAN+rVV10": -5.68, "rev-vdW-DF2": -5.51, "r²SCAN+rVV10 with spin–orbit coupling": -5.67}, "above_the_valence_band_eV": {"HSE06": 0.34, "screened hybrid": 0.73, "r²SCAN+rVV10": 0.22, "rev-vdW-DF2": 0.18, "r²SCAN+rVV10 with spin–orbit coupling": 0.05}, "below_the_conduction_band_eV": {"HSE06": 1.02, "screened hybrid": 1.33, "r²SCAN+rVV10": 0.74, "rev-vdW-DF2": 0.39, "r²SCAN+rVV10 with spin–orbit coupling": 0.74}, "notes_on_the_results": {"caution": ["In rev-vdW-DF2 and r²SCAN+rVV10 with spin–orbit coupling a carrier spreads over the cell, unlike in HSE06."]}}, {"transition": "(-1/-2)", "caution": "Some of these results are doubtful; see the notes after them.", "from_the_vacuum_eV": {"HSE06": -5.04, "screened hybrid": -5.08, "r²SCAN+rVV10": -5.11, "rev-vdW-DF2": -5.22, "r²SCAN+rVV10 with spin–orbit coupling": -5.1}, "above_the_valence_band_eV": {"HSE06": 1.1, "screened hybrid": 1.42, "r²SCAN+rVV10": 0.78, "rev-vdW-DF2": 0.48, "r²SCAN+rVV10 with spin–orbit coupling": 0.61}, "below_the_conduction_band_eV": {"HSE06": 0.27, "screened hybrid": 0.64, "r²SCAN+rVV10": 0.17, "rev-vdW-DF2": 0.09, "r²SCAN+rVV10 with spin–orbit coupling": 0.17}, "notes_on_the_results": {"caution": ["In rev-vdW-DF2 a carrier spreads over the cell, unlike in HSE06."]}}], "agreement_of_the_methods": "HSE06, r²SCAN+rVV10 and rev-vdW-DF2 agree on the sign of the formation energy from the elements, and span 0.62 eV, or 13% of the largest. HSE06, screened hybrid, r²SCAN+rVV10 and rev-vdW-DF2 agree on its charge at mid-gap. From the vacuum, the 4 functionals' (0/-1) levels span 0.29 eV, or 21% of HSE06's gap. From the vacuum, the 4 functionals' (-1/-2) levels span 0.18 eV, or 13% of HSE06's gap.", "states": [{"charge": 0, "method": "HSE06", "net_spin_μB": 2, "structure": "One Ru lies on a site of Hf, with 6 Se at 2.56 Å and 6 Hf at 3.72 Å.", "largest_moments_μB": ["Ru 1.56", "Se 0.05", "Se 0.05"], "Bader_charges_e": ["Ru +0.72"], "one_electron_levels_in_the_gap_eV": {"HSE06": ["0.79 (×2): down, empty, 56% on Ru, 30% on Se, 14% on Hf"], "r²SCAN+rVV10 with spin–orbit coupling": ["0.03: partly filled", "0.13: empty"]}, "nearest_atoms": ["Ru 0.00 0.00 0.00", "Se 1.78 1.03 -1.51", "Se -1.78 -1.02 1.52", "Se 0.00 -2.05 -1.52", "Se 0.00 2.05 1.53", "Se 1.78 -1.02 1.53", "Se -1.78 1.03 -1.53", "Hf -1.86 3.22 0.00", "Hf 1.86 -3.22 0.01", "Hf -3.72 0.00 -0.01", "Hf 3.72 0.00 0.01", "Hf 1.86 3.23 0.01", "Hf -1.86 -3.22 0.00"], "next_states_found": [{"higher_by_eV": {"HSE06": 0.55}, "net_spin_μB": 0, "structure": "One Ru lies 0.26 Å sideways from a site of Hf, with 6 Se at 2.44 (×2), 2.60 (×2) and 2.66 (×2) Å and 5 Hf at 3.50, 3.53 (×2) and 3.80 (×2) Å."}]}, {"charge": -1, "method": "HSE06", "net_spin_μB": 1, "structure": "One Ru lies on a site of Hf, with 6 Se at 2.57 (×4) and 2.61 (×2) Å and 6 Hf at 3.63 (×4) and 3.71 (×2) Å.", "largest_moments_μB": ["Ru 0.89"], "Bader_charges_e": ["Ru +0.58"], "one_electron_levels_in_the_gap_eV": {"HSE06": ["1.19: down, empty, 37% on Ru, 32% on Hf, 31% on Se"], "r²SCAN+rVV10 with spin–orbit coupling": ["0.31: empty"]}, "charge_correction_eV": 0.44, "nearest_atoms": ["Ru 0.00 0.00 0.00", "Se 1.80 1.02 -1.53", "Se 1.79 -1.02 1.53", "Se -1.80 1.02 -1.53", "Se -1.80 -1.02 1.53", "Se 0.00 -2.07 -1.59", "Se 0.00 2.06 1.59", "Hf -1.82 3.14 0.04", "Hf 1.82 3.14 0.04", "Hf 1.82 -3.14 -0.03", "Hf -1.82 -3.14 -0.03", "Hf 3.71 0.00 0.00", "Hf -3.71 0.00 0.00"]}, {"charge": -2, "method": "HSE06", "net_spin_μB": 0, "structure": "One Ru lies on a site of Hf, with 6 Se at 2.61 Å and 6 Hf at 3.58 Å.", "Bader_charges_e": ["Ru +0.39"], "one_electron_levels_in_the_gap_eV": {"HSE06": [], "r²SCAN+rVV10 with spin–orbit coupling": []}, "charge_correction_eV": 1.78, "nearest_atoms": ["Ru 0.00 0.00 0.00", "Se 0.00 2.06 1.59", "Se -1.78 1.03 -1.59", "Se 1.79 1.03 -1.59", "Se -1.78 -1.03 1.59", "Se 1.79 -1.03 1.59", "Se 0.00 -2.06 -1.59", "Hf -3.57 0.00 0.00", "Hf -1.79 3.10 0.00", "Hf -1.79 -3.10 0.00", "Hf 3.58 0.00 0.00", "Hf 1.79 -3.10 0.00", "Hf 1.79 3.10 0.00"]}], "run_times": ["r²SCAN+rVV10 single point in our DFT code (36 atoms): 17 s on 4 vCPUs (AMD EPYC).", "r²SCAN+rVV10 rough relaxations of the search, up to eight in turn, in our DFT code, 13 runs (36 atoms): 57 to 1,315 s each on 4 vCPUs (AMD EPYC 9755).", "relaxations with a learned potential, and not DFT (36 atoms): 2 s on one shared H100.", "r²SCAN+rVV10 single point in our DFT code, 5 runs (108 atoms): 53 to 321 s each on 16 vCPUs (AMD EPYC, AMD EPYC 9755, Intel Xeon 6975P-C).", "r²SCAN+rVV10 relaxation in our DFT code, 10 runs (108 atoms): 231 to 3,494 s each on 16 vCPUs (AMD EPYC 9755).", "HSE06 single point in our DFT code (108 atoms): 14 s on one H200.", "HSE06 relaxation in our DFT code, 7 runs (108 atoms): 19 to 45 s each on one H100.", "HSE06 search for a lower electronic state in our DFT code, 3 runs (108 atoms): 65 to 119 s each on one H100.", "r²SCAN+rVV10 search for a lower electronic state in our DFT code, 3 runs (108 atoms): 990 to 1,421 s each on 16 vCPUs (AMD EPYC 9755).", "screened hybrid single point in our DFT code (108 atoms): 35 s on one H200.", "screened hybrid single point with a search for a lower electronic state in our DFT code, 3 runs (108 atoms): 65 to 254 s each on one H100.", "rev-vdW-DF2 single point in our DFT code (108 atoms): 38 s on 16 vCPUs (AMD EPYC).", "rev-vdW-DF2 relaxation with a search for a lower electronic state in our DFT code, 3 runs (108 atoms): 163 to 614 s each on 16 vCPUs (AMD EPYC 9755, Intel Xeon Platinum 8488C).", "r²SCAN+rVV10 spin–orbit single point in our DFT code (108 atoms): 21 s on one H100.", "r²SCAN+rVV10 spin–orbit single point with a search for a lower electronic state in our DFT code, 3 runs (108 atoms): 26 to 107 s each on one H100."]}